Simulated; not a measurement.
{"material": "amorphous Al₆₁P₁₇B₁₄Si₈ oxide", "nominal_atomic_percent": {"Al": 22.51, "B": 5.17, "O": 63.1, "P": 6.27, "Si": 2.95}, "how_its_cells_were_made": "The learned potential PET-MAD-S 1.6 cooled 6 melts of about 100 atoms (starting temperature 3400 to 3900 K) at 94 to 110 K/ps, with its pressure corrected to DFT's, to 45% of their starting temperature, and then to 300 K in a few ps. VASP, in r²SCAN+rVV10 without spin, then relaxed each glass's atoms and volume at 0 K. Springs kept the hot anions from pairing. So fast a quench leaves more disorder than a real glass has, and the composition may really crystallise or unmix.", "cell": "Number 6 of 6. One cell's values scatter about the glass's.", "atoms_in_the_cell": {"Al": 22, "B": 5, "O": 64, "P": 7, "Si": 3}, "structure": {"method": "A learned potential's quench, last relaxed in r²SCAN+rVV10 by our DFT code.", "cubic_cell_side_angstrom": 10.323, "positions_angstrom": {"Al": [[1.44, 3.63, 1.94], [7.49, 0.64, 9.82], [3.88, 5.13, 0.41], [4.78, 7.72, 3.62], [5.33, 3.21, 5.62], [0.07, 10.31, 9.79], [9.44, 3.01, 0.05], [6.54, 9.37, 2.12], [2.79, 7.28, 5.51], [2.51, 3.26, 6.39], [8.91, 4.66, 7.99], [3.87, 1.01, 7.68], [9.12, 0.91, 2.11], [3.89, 2.19, 3.15], [8.5, 4.47, 2.25], [0.01, 2.48, 6.61], [0.8, 5.48, 10.22], [0.46, 6.25, 3.26], [8.95, 9.84, 7.06], [9.95, 8.14, 1.32], [5.91, 6.27, 8.82], [1.24, 1.26, 4.01]], "B": [[6.93, 4.53, 10.02], [7.2, 7.15, 2.09], [1.29, 0.12, 7.38], [9.06, 5.02, 5.2], [1.66, 2.21, 8.98]], "O": [[2.9, 1.77, 9.1], [3.51, 0.75, 4.12], [7.45, 6.92, 9.63], [5.12, 7.75, 9.25], [2.2, 2.21, 2.62], [0.57, 1.85, 9.85], [8.04, 8.49, 7.81], [10.11, 7.93, 3.15], [8.88, 2.68, 7.82], [4.14, 4.62, 2.15], [9.47, 8.87, 5.65], [0.09, 0.68, 6.83], [6.81, 3.07, 6.56], [10.04, 3.6, 1.66], [2.51, 5.02, 6.65], [3.81, 9.26, 0.58], [1.25, 9.85, 4.3], [1.13, 9.73, 8.53], [1.32, 2.93, 7.79], [3.74, 6.28, 4.35], [7.86, 4.04, 0.55], [6.03, 6.35, 7.03], [6.32, 9.87, 0.37], [2.46, 0.39, 6.81], [7.57, 5.93, 2.34], [3.71, 3.55, 4.42], [3.78, 8.67, 5.03], [7.79, 0.8, 6.54], [6.74, 1.76, 8.69], [7.22, 4.63, 8.67], [8.42, 1.65, 0.63], [5.42, 9.58, 3.65], [1.78, 4.96, 3.2], [9.24, 6.38, 7.93], [5.84, 2.02, 4.35], [9.96, 4.4, 9.41], [1.48, 8.5, 0.94], [3.25, 8.09, 2.67], [1.53, 6.14, 8.76], [5.34, 2.03, 2.05], [6.15, 7.26, 4.72], [5.69, 5.08, 0.01], [3.23, 6.77, 0.6], [5.86, 7.64, 2.15], [9.53, 5.06, 3.89], [3.09, 7.27, 7.22], [5.02, 0.25, 6.09], [2.13, 4.37, 0.48], [3.9, 5.37, 8.75], [1.16, 7.19, 4.89], [0.14, 6.26, 1.4], [5.79, 4.82, 5.07], [4.84, 0.0, 8.66], [8.0, 8.27, 1.85], [8.0, 5.83, 5.56], [8.88, 0.14, 8.9], [9.95, 1.48, 3.44], [4.1, 2.63, 6.78], [7.34, 0.65, 2.73], [9.59, 4.27, 6.22], [7.57, 3.12, 2.99], [9.64, 8.01, 9.8], [1.29, 2.54, 5.31], [9.88, 9.97, 1.16]], "P": [[7.49, 2.02, 7.39], [4.45, 10.06, 4.83], [6.46, 6.09, 5.61], [8.59, 7.47, 8.79], [2.91, 8.13, 1.19], [6.55, 2.02, 3.0], [2.75, 5.94, 7.9]], "Si": [[5.0, 9.22, 9.75], [0.27, 8.64, 4.56], [3.41, 4.92, 3.54]]}}, "density": {"method": "The volume that VASP's r²SCAN+rVV10 gave after the learned potential's quench.", "known_error": "It was 4% from the measured density (root mean square) in 45 oxide glasses and dense films.", "g_per_cm3": 2.98}, "thermal_conductivity": {"method": "Calculated by the harmonic theory of Allen and Feldman, in r²SCAN+rVV10 without spin, by our plane-wave PAW DFT code. That relaxed the cell's atoms again at its volume, to 0.003 eV/Å, and found its force constants by perturbation theory, at 500 eV and Γ. They were interpolated to 4×4×4 wavevectors, with the long-ranged forces of the Born charges. A mode's diffusivity sums its couplings to the others by the heat flux, and we gave that sum's delta function a Gaussian's standard deviation of 1.6 meV, which is four spacings of the lower half of the modes. The modes have Bose–Einstein statistics, and the structure is frozen at every temperature. Anharmonicity, the long free paths of sound waves, any electrons' heat and a film's interfaces are left out.", "known_error": "It usually reads low, and it failed its check on films. For about 55 bulk oxide glasses at room temperature, it gave a median 0.8 of the measured value, and 0.65 to 1.1 for eight in ten. About a quarter of those were measured as diffusivities, which we multiplied by our own heat capacities. For 19 oxide and nitride films the median was 0.8 too, but that range was 0.5 to 1.6, and it predicted the changes between one laboratory's films no better than assuming none. In–Zn and In–Ga–Zn oxides read 0.45 to 0.75, and no oxide of Hf or Zr could be checked. Other temperatures are nearly unchecked, and the cold values can be much lower still, as Si₃N₄'s was at 100 K.", "at_300_k_w_per_m_k": 1.15, "along_x_y_and_z_at_300_k_w_per_m_k": [1.16, 1.17, 1.11], "by_temperature_w_per_m_k": {"100 K": 0.49, "150 K": 0.739, "200 K": 0.922, "250 K": 1.05, "300 K": 1.15, "400 K": 1.27, "500 K": 1.34, "600 K": 1.39}}, "dielectric_response": {"method": "Perturbation theory in r²SCAN+rVV10 by our DFT code, on a shifted 2×2×2 mesh, with the ions' part from the harmonic modes at Γ. One soft mode can dominate that part in a cell.", "known_error": "These weren't themselves checked against measurements. In 356 oxide cells both constants were a median 2% above those of a method in VASP, whose static constant erred by about 25% against measured oxides. That one was 1.6 to 1.8 times too high for five of nine films with much La or Zr, and only 0.4 to 0.6 of the four highest measured constants, those of Nb₂O₅, SrTa₂O₆, LaLuO₃ and a bismuth borate.", "electronic_dielectric_constant": 2.64, "static_dielectric_constant": 9.27, "mean_born_charges_e": {"Al": 2.92, "B": 2.17, "O": -1.71, "P": 3.55, "Si": 3.12}}, "run_times": ["r²SCAN+rVV10 relaxation, perturbation theory with a field and Allen–Feldman sums in our DFT code (101 atoms): 412 s on 16 vCPUs (AMD EPYC)."]}